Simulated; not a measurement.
{"material": "amorphous SiO₂/largely crystalline HfO₂ with an oxide layer of 50% Mo and 50% Zr", "family": "dipole layers between amorphous silica and largely crystalline hafnia", "design": {"dopant": "Zr", "codopant": "Mo", "share": 50}, "added_cations_1e14_per_cm2": {"Mo": 3.63, "Zr": 3.63}, "method": "Learned potentials made this structure. NEP89 quenched the two films, and PET-MAD relaxed them, and then, with every mass set to 25 u, melted the middle of the stack at 5000 K, held it at 3200 K for 4.5 ps, cooled it to 1400 K in 9 ps and then to 100 K, and relaxed it. r²SCAN at 500 eV (PAW, Γ point, dipole correction) then relaxed it for up to 12 steps, towards 0.12 eV/Å. Atoms tagged 0 stayed where the potentials put them, and those tagged 2 moved as one body. The undoped stacks' and crystalline oxides' values were calculated beforehand in the DFT code, with the same PAW files. A threshold shift is the vacuum step of a blank, which is the same stack with a layer of HfO₂, less this stack's.", "check_against_measurements": "This method missed its check: for six elements, differences between mean shifts were 0.32 V off, where 0.25 was allowed and predicting no change gives 0.44. That supports a large change's direction, and not its size. The other quantities are unchecked. No measured shift was compared for Mo. No measured shift was compared for Zr.", "limits": "There is no silicon channel, gate metal or fixed charge, and the layer was put at the interface by hand. The potentials have no explicit long-range electrostatics. PET-MAD's energies favour large dipoles more than r²SCAN's do, so it probably exaggerates differences between layers. The slab's free faces can set its gap. The melt's height is fixed by an assumed volume for each oxide, which the added thickness mostly repeats.", "note": "This is one small glass. Its step scatters from glass to glass by 0.6 to 1.2 V, depending on the layer, so only the mean of many is a prediction. A state's shares are as the DFT code divides it among the atoms, and another division would give other shares.", "zero_of_the_shifts": "The blank only adds HfO₂ to HfO₂, which should shift nothing, yet its vacuum step lies 0.26 ± 0.05 V from that of the stack with no layer, for an unknown cause. So the zero of these shifts is unsure by about that much, and those from the blank were mostly more negative than the measured ones. This layer's mean shift is negative from the blank and positive from the stack with no layer, so the calculation doesn't show which way it moves a threshold.", "threshold_shift_of_all_cells_V": {"mean": -0.153, "standard_error": 0.071, "cells": 123, "mean_from_the_stack_with_no_layer": 0.115}, "r2SCAN": {"vacuum_step_hafnia_less_silica_eV": -0.642, "slab_gap_eV": 1.878, "highest_filled_state_shares": {"O": 0.95, "Si": 0.0, "Hf": 0.05, "Mo": 0.0, "Zr": 0.0}, "lowest_empty_state_shares": {"O": 0.39, "Si": 0.01, "Hf": 0.02, "Mo": 0.57, "Zr": 0.01}, "threshold_shift_V": -0.942, "largest_force_left_eV_per_angstrom": 0.099, "dopants": {"Mo": {"effective_coordination_number": 4.73, "oxygen_bond_angstrom": 1.838, "share_of_its_oxygens_on_Si": 0.25, "share_of_its_oxygens_on_Hf": 0.45}, "Zr": {"effective_coordination_number": 4.83, "oxygen_bond_angstrom": 2.039, "share_of_its_oxygens_on_Si": 0.33, "share_of_its_oxygens_on_Hf": 0.44}}, "Si_O_Si_bridges": 42, "oxygens_on_one_Si": 12, "O_O_bonds": 0}, "structure_from_the_learned_potentials": {"cell_angstrom": [10.5, 10.5, 30.0], "elements": "O O Si O O O O Si O O O Si O O O Si O Si Si O O O O O O O Si O Si Si O O O Si O O Si O Si O Si O O O O Si O O Si O Si O O O O Si O O Si O O Si Si O O Si Si O Si Si O O O Hf O Hf O Hf Hf Hf Hf Hf O O O O O Hf O O O O O O O Hf O Hf O Hf O Hf O O Hf O Hf O Hf O O O Hf O O O O Hf O O O O O Hf O Hf Hf O O O Hf O Hf O O O O Hf O Hf O O O O Mo Zr O O O O O Zr Zr Mo Zr O Mo O O O O O O O Mo O O O O O O O", "tags": "0111011001111001111101001101100101010000011001100000110001111011000011011112221212222212111212112221222111221211112221221212112112111111222221211111111111111111111111111111", "positions_angstrom": [[8.967, 6.445, 8.253], [2.219, 7.537, 16.282], [1.718, 1.628, 11.036], [5.063, 6.483, 10.016], [9.405, 0.626, 8.139], [8.821, 6.179, 12.638], [9.291, 4.85, 10.394], [9.169, 3.607, 6.384], [5.308, 5.463, 5.425], [8.363, 2.15, 17.152], [8.656, 8.756, 14.482], [6.597, 8.502, 11.333], [4.118, 5.647, 12.543], [7.286, 8.563, 8.016], [1.901, 3.538, 7.666], [2.909, 8.543, 15.268], [7.505, 9.535, 12.159], [2.021, 4.243, 9.097], [9.85, 0.008, 9.563], [3.089, 9.591, 9.909], [4.008, 9.13, 7.505], [6.731, 1.716, 11.869], [6.119, 5.39, 7.858], [0.86, 5.498, 8.926], [3.332, 1.162, 11.352], [6.618, 7.276, 20.084], [3.455, 10.267, 8.501], [5.838, 3.329, 13.797], [3.533, 6.173, 13.956], [6.698, 5.622, 6.306], [3.082, 10.198, 5.343], [0.788, 0.592, 10.132], [2.336, 0.606, 7.677], [7.937, 0.6, 11.951], [7.866, 4.524, 5.959], [1.213, 1.609, 12.575], [9.377, 0.523, 6.512], [7.292, 7.122, 5.95], [1.704, 3.716, 6.063], [3.676, 7.601, 5.21], [1.979, 0.696, 6.082], [3.792, 7.75, 14.151], [6.274, 6.811, 15.011], [3.804, 6.419, 7.39], [4.608, 0.813, 9.023], [6.696, 3.277, 12.437], [5.382, 9.552, 11.003], [8.884, 2.026, 6.059], [8.414, 7.812, 8.927], [9.402, 3.874, 7.969], [4.685, 5.792, 8.581], [0.396, 0.261, 5.934], [1.728, 3.099, 10.262], [3.576, 4.711, 9.213], [2.661, 4.949, 5.5], [9.754, 5.168, 8.874], [0.123, 4.007, 5.701], [8.773, 0.636, 10.594], [8.432, 10.334, 14.564], [8.283, 3.616, 12.553], [7.541, 7.709, 10.281], [7.172, 8.71, 6.382], [9.272, 4.779, 12.01], [4.07, 1.24, 14.874], [8.358, 9.813, 6.013], [4.127, 9.036, 5.889], [3.829, 6.07, 5.807], [2.122, 2.226, 5.506], [5.354, 5.912, 11.531], [4.26, 0.101, 10.532], [5.762, 9.239, 5.716], [9.653, 8.873, 9.325], [6.512, 9.502, 16.909], [6.926, 2.843, 18.363], [10.152, 0.345, 18.494], [3.826, 9.431, 23.256], [0.324, 5.55, 24.735], [2.073, 1.594, 24.359], [3.624, 8.293, 19.459], [7.322, 4.187, 23.266], [5.652, 5.561, 20.698], [2.074, 6.847, 24.364], [9.064, 5.597, 22.784], [7.326, 7.995, 24.79], [9.062, 0.346, 22.772], [0.324, 7.993, 24.786], [3.838, 9.825, 21.05], [0.324, 4.184, 23.261], [7.282, 9.765, 21.221], [0.145, 3.015, 17.807], [0.429, 4.333, 21.132], [5.577, 8.317, 22.975], [2.692, 1.738, 19.585], [2.073, 5.596, 22.78], [3.901, 6.85, 20.777], [0.393, 8.058, 19.391], [7.321, 2.742, 24.788], [7.323, 9.433, 23.256], [9.07, 3.071, 22.972], [9.156, 3.555, 20.594], [9.073, 8.317, 22.972], [0.323, 9.432, 23.257], [7.318, 0.3, 24.73], [0.152, 9.616, 21.048], [5.918, 5.964, 16.701], [2.215, 4.608, 18.969], [9.07, 1.596, 24.358], [5.572, 3.07, 22.974], [1.665, 0.53, 20.671], [5.575, 5.599, 22.782], [7.945, 2.001, 20.123], [7.319, 7.249, 17.578], [2.675, 5.771, 17.269], [9.257, 0.29, 15.83], [3.825, 0.297, 24.729], [2.075, 3.067, 22.969], [0.324, 2.74, 24.781], [8.97, 0.216, 20.41], [5.571, 0.347, 22.77], [3.824, 7.992, 24.786], [7.338, 4.429, 21.197], [2.074, 8.317, 22.972], [5.61, 1.576, 16.878], [5.575, 6.846, 24.368], [0.601, 7.022, 20.952], [3.764, 3.289, 19.182], [5.572, 1.593, 24.359], [4.449, 6.777, 17.807], [8.89, 8.615, 19.381], [0.316, 0.299, 24.728], [5.646, 0.235, 20.525], [0.259, 4.418, 12.633], [2.005, 5.669, 20.683], [10.447, 1.702, 20.736], [4.016, 9.449, 16.142], [1.962, 9.462, 19.297], [7.321, 5.55, 24.746], [9.073, 6.847, 24.368], [3.821, 2.739, 24.788], [3.824, 4.184, 23.263], [2.071, 0.344, 22.776], [7.377, 10.447, 18.946], [3.824, 5.549, 24.738], [2.135, 7.001, 18.896], [7.159, 8.493, 18.848], [9.768, 4.937, 17.232], [8.741, 5.685, 15.722], [1.114, 1.26, 16.052], [5.659, 4.474, 19.008], [10.25, 6.523, 18.165], [4.097, 5.369, 15.323], [4.686, 3.181, 15.453], [8.097, 6.902, 14.33], [5.512, 0.028, 15.965], [2.074, 1.052, 14.325], [6.307, 4.007, 16.558], [1.025, 4.266, 14.334], [6.107, 7.218, 12.221], [3.671, 3.749, 17.183], [5.388, 1.942, 19.522], [6.137, 4.484, 11.444], [10.214, 3.354, 14.999], [5.327, 9.267, 19.089], [8.502, 4.236, 18.788], [10.088, 1.458, 17.117], [2.506, 3.255, 14.404], [6.74, 0.134, 14.618], [1.932, 5.914, 13.9], [8.836, 0.769, 13.298], [3.883, 4.302, 21.05], [1.123, 5.012, 16.141], [2.007, 9.595, 14.452]]}, "structure_after_r2SCAN": {"cell_angstrom": [10.5, 10.5, 30.0], "elements": "O O Si O O O O Si O O O Si O O O Si O Si Si O O O O O O O Si O Si Si O O O Si O O Si O Si O Si O O O O Si O O Si O Si O O O O Si O O Si O O Si Si O O Si Si O Si Si O O O Hf O Hf O Hf Hf Hf Hf Hf O O O O O Hf O O O O O O O Hf O Hf O Hf O Hf O O Hf O Hf O Hf O O O Hf O O O O Hf O O O O O Hf O Hf Hf O O O Hf O Hf O O O O Hf O Hf O O O O Mo Zr O O O O O Zr Zr Mo Zr O Mo O O O O O O O Mo O O O O O O O", "tags": "0111011001111001111101001101100101010000011001100000110001111011000011011112221212222212111212112221222111221211112221221212112112111111222221211111111111111111111111111111", "positions_angstrom": [[8.967, 6.445, 8.253], [2.243, 7.989, 16.086], [1.667, 1.701, 11.048], [5.048, 6.561, 9.976], [9.405, 0.626, 8.139], [8.781, 6.399, 12.621], [9.256, 4.944, 10.397], [9.169, 3.607, 6.384], [5.308, 5.463, 5.425], [8.316, 2.615, 17.117], [8.718, 9.091, 14.611], [6.584, 8.596, 11.328], [4.06, 5.826, 12.473], [7.286, 8.563, 8.016], [1.901, 3.538, 7.666], [2.97, 8.938, 15.048], [7.459, 9.613, 12.228], [2.022, 4.264, 9.086], [9.816, 0.012, 9.572], [3.066, 9.618, 9.914], [4.008, 9.13, 7.505], [6.744, 1.855, 11.884], [6.119, 5.39, 7.858], [0.86, 5.498, 8.926], [3.275, 1.205, 11.345], [6.447, 7.856, 20.017], [3.455, 10.267, 8.501], [5.836, 3.557, 13.789], [3.478, 6.508, 13.826], [6.698, 5.622, 6.306], [3.082, 10.198, 5.343], [0.713, 0.628, 10.205], [2.336, 0.606, 7.677], [7.904, 0.686, 11.933], [7.866, 4.524, 5.959], [1.183, 1.865, 12.573], [9.377, 0.523, 6.512], [7.292, 7.122, 5.95], [1.704, 3.716, 6.063], [3.676, 7.601, 5.21], [1.979, 0.696, 6.082], [3.733, 8.1, 13.873], [6.199, 7.371, 14.995], [3.804, 6.419, 7.39], [4.608, 0.813, 9.023], [6.695, 3.426, 12.44], [5.361, 9.639, 11.024], [8.884, 2.026, 6.059], [8.414, 7.812, 8.927], [9.402, 3.874, 7.969], [4.685, 5.792, 8.581], [0.396, 0.261, 5.934], [1.703, 3.135, 10.231], [3.584, 4.717, 9.217], [2.661, 4.949, 5.5], [9.754, 5.168, 8.874], [0.123, 4.007, 5.701], [8.646, 0.61, 10.523], [8.51, 10.674, 14.57], [8.263, 3.813, 12.572], [7.533, 7.801, 10.287], [7.172, 8.71, 6.382], [9.231, 4.986, 12.019], [4.048, 1.645, 14.882], [8.358, 9.813, 6.013], [4.127, 9.036, 5.889], [3.829, 6.07, 5.807], [2.122, 2.226, 5.506], [5.33, 6.01, 11.496], [4.211, 0.151, 10.54], [5.762, 9.239, 5.716], [9.657, 8.873, 9.319], [6.502, 10.029, 16.914], [6.822, 3.321, 18.279], [10.09, 0.904, 18.489], [3.679, 10.034, 23.172], [0.178, 6.152, 24.652], [1.926, 2.197, 24.275], [3.491, 8.872, 19.403], [7.175, 4.79, 23.182], [5.525, 6.12, 20.607], [1.928, 7.449, 24.28], [8.918, 6.2, 22.7], [7.18, 8.597, 24.707], [8.915, 0.949, 22.689], [0.177, 8.595, 24.703], [3.703, 10.393, 20.972], [0.177, 4.786, 23.177], [7.135, 10.304, 21.133], [0.086, 3.573, 17.76], [0.286, 4.943, 21.038], [5.43, 8.919, 22.891], [2.548, 2.335, 19.55], [1.926, 6.199, 22.697], [3.74, 7.418, 20.691], [0.261, 8.667, 19.259], [7.175, 3.344, 24.704], [7.177, 10.035, 23.172], [8.924, 3.673, 22.888], [9.019, 4.123, 20.538], [8.926, 8.919, 22.888], [0.176, 10.034, 23.174], [7.172, 0.902, 24.646], [0.005, 10.204, 20.971], [5.888, 6.468, 16.674], [2.115, 5.199, 18.883], [8.923, 2.199, 24.274], [5.426, 3.673, 22.891], [1.511, 1.111, 20.59], [5.429, 6.201, 22.698], [7.766, 2.58, 20.132], [7.222, 7.761, 17.581], [2.605, 6.304, 17.172], [9.3, 0.786, 15.776], [3.679, 0.9, 24.645], [1.929, 3.67, 22.885], [0.178, 3.343, 24.698], [8.821, 0.807, 20.354], [5.424, 0.95, 22.687], [3.678, 8.594, 24.702], [7.201, 5.032, 21.113], [1.928, 8.92, 22.888], [5.603, 2.06, 16.775], [5.429, 7.448, 24.285], [0.477, 7.637, 20.817], [3.646, 3.855, 19.114], [5.425, 2.195, 24.275], [4.374, 7.241, 17.727], [8.749, 9.228, 19.286], [0.169, 0.902, 24.645], [5.517, 0.814, 20.448], [0.232, 4.677, 12.608], [1.86, 6.265, 20.588], [10.293, 2.306, 20.678], [4.155, 9.768, 15.869], [1.84, 10.052, 19.214], [7.174, 6.153, 24.662], [8.926, 7.45, 24.284], [3.674, 3.342, 24.704], [3.677, 4.786, 23.179], [1.924, 0.947, 22.692], [7.211, 11.08, 18.907], [3.677, 6.152, 24.654], [2.013, 7.606, 18.74], [7.017, 9.072, 18.79], [9.658, 5.484, 17.178], [8.553, 6.125, 15.661], [1.131, 1.709, 16.105], [5.57, 5.01, 18.923], [10.11, 7.1, 18.061], [4.073, 5.796, 15.213], [4.652, 3.627, 15.439], [7.983, 7.321, 14.222], [5.542, 0.492, 15.848], [2.041, 1.464, 14.353], [6.244, 4.49, 16.5], [0.97, 4.663, 14.323], [6.106, 7.3, 12.208], [3.577, 4.236, 17.111], [5.236, 2.487, 19.407], [6.098, 4.582, 11.406], [10.172, 3.724, 15.01], [5.187, 9.845, 18.997], [8.399, 4.736, 18.694], [10.056, 2.007, 17.092], [2.45, 3.655, 14.392], [6.825, 0.528, 14.564], [1.878, 6.272, 13.788], [8.91, 0.914, 13.181], [3.76, 4.877, 20.969], [1.009, 5.532, 16.06], [2.041, 10.023, 14.325]]}, "run_times": ["melt and quench of 2 cells with the learned potential PET-MAD, 64 runs (172 atoms): 2,144 to 6,633 s each on 4 vCPUs (AMD EPYC, Intel Xeon).", "r²SCAN relaxation, 127 runs (172 atoms): 118 to 975 s each on 16 vCPUs (AMD EPYC, Intel Xeon).", "HSE06 single point, 4 runs (172 atoms): 532 to 841 s each on 16 vCPUs (AMD EPYC)."]}